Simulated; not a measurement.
{"formula": "YSc2Zn9", "space_group": "R-3m", "property": "plasma frequency and Fermi velocity", "method": {"name": "r²SCAN", "program": "The DFT code and BoltzTraP2 26.3.1", "known_error": "In our tests on 28 metals, its plasma frequencies missed the measured ones by 13% in the median and were mostly too high, most of all in the magnets Fe and FeSn, at 1.7 and 2.6 times the measured."}, "notes": ["BoltzTraP2 interpolated the bands from 290 irreducible k-points. The sums over the Fermi surface are at 300 K, without spin–orbit coupling. The plasma frequency is Drude's, unscreened. All electrons are taken to have one mean free path λ, which isn't calculated. Correlations that make electrons heavier are left out."], "values": {"plasma_frequency_eV": 4.35, "rms_fermi_velocity_1e5_m_per_s": 4.66, "resistivity_times_mean_free_path_1e-16_ohm_m2": 13.0, "lowest_plasma_frequency_eV": 4.08, "highest_plasma_frequency_eV": 4.48, "resistivity_times_mean_free_path_along_best_axis_1e-16_ohm_m2": 12.3, "resistivity_times_mean_free_path_along_worst_axis_1e-16_ohm_m2": 14.7}, "structure": {"cell": {"a": 5.245, "c": 24.995}, "sites": [["Y", "3a", 0, 0, 0], ["Sc", "6c", 0, 0, 0.1431], ["Zn", "3b", 0, 0, 0.5], ["Zn", "6c", 0, 0, 0.3348], ["Zn", "18h", 0.1632, 0.8368, 0.2486]], "relaxed_in": "r²SCAN", "starting_structure": "a calculated one from the Alexandria database"}, "ground_state": {"method": "r²SCAN", "program": "dft", "energy_above_hull_meV_per_atom": 0, "magnetic_order": "none"}, "notes_on_the_results": {"notes": ["The plasma frequency is 4.48 eV in the ab plane and 4.08 along c, with a root mean square of 4.35. On their own k-mesh, these sums have 0.55 states per eV and atom at the Fermi level.", "The resistivity times λ is 12.3 × 10⁻¹⁶ Ω m² in the ab plane and 14.7 along c, with a harmonic mean of 13.0."]}, "run_times": {"this_property": ["r²SCAN single point with band energies (12 atoms, 256 k-points, bands at 48 k-points): 23 s on 4 vCPUs (AMD EPYC).", "r²SCAN single point with band energies, 4 runs (12 atoms, 256 k-points): from 11 s (bands at 132 k-points) to 20 s (bands at 320 k-points) on 16 vCPUs (AMD EPYC), summing to 59 s.", "BoltzTraP2, band interpolation and Boltzmann transport, 3 runs (12 atoms, 7 bands): from 4 s (48 irreducible k-points) to 6 s (290 irreducible k-points) on 4 vCPUs (AMD EPYC), summing to 14 s.", "Together these used 18 vCPU-minutes."]}}